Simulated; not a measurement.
{"film": "Rh", "face": "Rh(111)", "precursor": "Rh(EtCp)(chd)", "co_reactants": ["HI", "H2"], "abbreviations": {"EtCpH": "1-ethylcyclopentadiene, C7H10", "EtCp": "ethylcyclopentadienyl, C7H9", "chd": "1,3-cyclohexadiene, C6H8", "C6H6": "benzene, C6H6"}, "about": "A calculated cycle of thermal atomic layer deposition (ALD), in growth on one face of the film itself, so it says nothing of nucleation on another material. Its values are calculated, and use a measurement only where they say so. The precursor and the process may never have been tried, and volatility wasn't calculated. * marks an adsorbed species, (g) a gas and (s) a solid. Formulas show which atoms are joined, and no multiple bonds.", "caveat": "In rev-vdW-DF2's tests of this slab with Cl, CO and an adatom, a finer k-mesh than the energies' moved an energy of adsorption by up to 0.01 eV (0.6%), a wider cell (where the site was the same) by 0.04 eV (2.1%), and more held layers by 0.06 eV (3.0%), where the percentages are of those energies' mean size. The clean slab has no moment in rev-vdW-DF2, but r²SCAN+rVV10 has a magnetic state that is 3 meV an atom lower, which isn't used.", "series": ["Thermal ALD on Rh(111) with HI and then H2, in which the metal's precursor changes", "Thermal ALD on Rh(111) from Rh(EtCp)(chd), in which the co-reactant changes", "Thermal ALD from Rh(EtCp)(chd) and HI and then H2, in which the film or its face changes"], "conditions": "Rh(EtCp)(chd) at 10 Pa for 2 s, then HI at 100 Pa for 10 s, then H2 at 100 Pa for 10 s, each followed by 5 s in vacuum.", "method": {"slab": "The slab was cut from the crystal at rev-vdW-DF2's lattice (a = 3.811 Å), and is 6.6 Å thick, with its lowest 50% of atoms held.", "dft": "Plane-wave PAW DFT in our DFT code. Each adsorbed fragment and each step was calculated alone on a slab about 11 to 14 Å wide. Learned potentials proposed poses and paths, and rev-vdW-DF2 gave the structures and the adsorbates' harmonic vibrations. r²SCAN+rVV10, optB88-vdW and RPBE are single points on those. optB88-vdW is close kin to rev-vdW-DF2, so their agreement shows little. RPBE has no dispersion, and can leave a molecule unbound on those structures, which acts as a false barrier to its landing, so its kinetics means little for bulky precursors.", "network": "The steps were listed by rule: the loss of each ligand, the scissions of small fragments, chosen transfers of H and of ligands, and the ways to volatile products. A step outside that list may be faster. A metal complex or silane that any of our cycles doses is taken only in the pose in which it lands, even where a step makes it on the face. Some have a form that is lower by 0.2 to about 2 eV, so such a step can be far too slow. A larger ligand breaks down only by the one or two routes that a rough search with the learned potential PET-MAD found easiest, and takes H in one order. That choice matters: for one Ru precursor, adding other cycles' carbon fragments cut the growth 7 to 600 times, and the precursor's own deposition thousands of times.", "rates": "Harmonic transition-state theory, on the adsorbates' own modes less a saddle's lowest, with those under 50 cm⁻¹ raised to that, and ideal gases with their full entropy. There's no tunnelling, and equivalent paths count once. Diffusion and a molecule's landing in its adsorbed state are assumed to have no barrier. An atom joins or leaves a solid, with no barrier, as a bare adatom. On a flat face a lone one usually lies well above the solid, so the last ligand may leave more easily at a real step or island. A metal atom can also do so with one of the face's O, as at a kink, and in a further run with one halogen. Either can give etching, which may or may not be real. Where DFT's layers of a compound film's own elements, or of Al or Zn, gather into islands, atoms also pass straight between those and the solids, which can speed etching as well as growth, though a step's values are a lone adatom's. Other atoms first have to leave theirs.", "simulation": "Our own mean-field rate equations, with 15 sites a nm² and nothing fitted to measurements, ran from the clean face for up to 100 cycles. Residues can go on building up for thousands, so even a growth that isn't marked as still changing may later fall, or stop. By-products never return, one with a metal, Si or B but no C or H leaves no faster than its vapour pressure in that functional allows (where it isn't also a reactant, and the calculated solids and 100 Pa of O2 can make it up; RPBE's is often many powers of ten above the others', and can give false etching), and the face keeps its structure. In a cycle, residues stay on top and block the face, and a solid that their chemical potentials favour is only noted. The precursor was also run by itself, on the steps that all its cycles on this face share, and once more with its metal's carbides, nitrides, oxides and phosphides free to grow and one atomic layer of the film within reach. Any carbon of its own can also become graphite, with no barrier, in a third such run, and in no other. In those three its own O, and its N except on a nitride, are crowded as its other fragments are. No other solid has a surface of its own, so the model can miss the growth of an oxide that ends a real window. The cycles ended sooner only where they repeated exactly, or were very slow to integrate. Any others are marked as still changing if their deposit varied by over 5% plus 0.005 atoms a nm² in the last 30, unless they swing. A swing's mean can depend on the time steps. Bare foreign adatoms that are under 1e-20 a site name no solid, unless the face also holds islands of them, or bare carbon chains.", "crowding": "A fragment's binding weakens as in DFT's layers of it, or of one with the same two or more atoms other than H, and steeply beyond the densest, which a small cell can make too sharp for a large ligand. Any other, and NH3, is raised by the layer's spreading pressure times its van der Waals footprint, and if it's volatile by at most its binding. Any attraction in DFT's layers is left out, unless single atoms gather into islands. A gas with a calculated vapour pressure counts as volatile above 1e-4 Pa, a sharp switch that can itself start or stop the growth. Only this cycle's own layers lend their curves, so another cycle on this face may crowd the same fragment differently. A molecule that may lie on top of the layer takes almost no room, so one that evaporates slowly can pile up past a layer. A metal complex's saddle is raised as its reactants are, and any other by the mean of its two sides. There are no hydrogen bonds between unlike species, so NH3 and H2O are hindered too much. In 5678 of our rev-vdW-DF2 calculations of a fragment or a saddle in a layer of another, made after this rule was chosen, the mean rise was 0.52 eV, and 0.80 eV by this rule, whose mean error was 0.50 eV (77% of the rises' mean size). 40% of those layers were of O, CO, Cl or F, and 75% on pure metals. A full layer can jam, since a step's products need their whole size in it, which can give a false lack of growth. Growth can be very sensitive to those sizes: making one residue 7% smaller cut one cycle's a hundredfold, and giving fragments that differ only in H their own sizes, in place of one, moved some onsets by over 200 K, in several functionals alike. The model also assumes that H crowds only H, that bare metal atoms crowd only each other, that a co-reactant's own O, N, halogen, Si, B, Al or Zn species crowd only each other (but for O beside a halide or oxide precursor), and that all the rest crowd each other. In DFT's layers those groups do crowd each other. The assumption stands in for a real layer's defects and for reactions on top of it, so the groups' amounts can add up to more than a real face holds. One further run has a single group. Where a layer was calculated in two cells, and its lone fragment binds more strongly in the wider one than in the narrower, that gain is left out, as is any smaller repulsion."}, "checks_against_measurements": ["This model missed our pass mark against published processes (70% of each outcome right, and temperatures within 50 K, better than guessing their median and 75% in order). So did an earlier version, whose cases guided its changes. It ran at its own doses, on flat faces, and is fitted to no case, but wasn't built blind to any. Growth counted, self-limited or not, at any temperature that the paper tried, unless one foreign solid stayed favoured. The figures are rev-vdW-DF2's. Its new cases are too few for a pass. Of 6 processes that grew the metal, it grew it in 3, but all of those are just old cases with one more dose. In 6 that grew an oxide or a nitride, it grew no metal, but nothing else either. For 7 precursors, its temperatures of decomposition were a mean 219 K from the published ones (42% of the absolute temperature; +162 K with its sign), or 120 K (23%; +40 K) if their carbon can become graphite, against 85 K for guessing their median. Many of the published ones are only upper bounds, and one is disputed. On the old cases, which are no test of the changes, it grew the metal in 19 of the 24 that did (RPBE in 4, and rev-vdW-DF2 in 2 if every adsorbate crowds every other), and wrongly in 3 of the 11 that didn't. It was off by 78 K (16%; +58 K) in 18 lowest reported temperatures of growth, against 47 K for guessing, and by 267 K (50%; +255 K) in 8 of decomposition, or 126 K (24%; +37 K) with graphite, against 86 K. Temperatures outside 50 to 650 °C count as those ends, and without graphite 9 of the 15 precursors didn't decompose below 650 °C. Most of the processes that grew the metal burn the ligands of Ru, Rh or Ir, and none confirms the model's growth from a chloride, or of a silicide or an aluminide.", "Against the tabulated enthalpies of 26 whole reactions of 12 precursors (halides, carbonyls and RuO₄), for each molecule of precursor, the mean absolute error was 1.57 eV (47% of the mean size) in rev-vdW-DF2, 1.59 (47%) in r²SCAN+rVV10, 1.94 (57%) in optB88-vdW and 1.76 (52%) in RPBE. Every one was too far uphill in every method, so the methods' spread doesn't show this error. VASP repeated three of them in all but RPBE, and was a further 0.05 to 0.36 eV uphill (2% to 13% of the error). In rev-vdW-DF2, 93 differences between them of over 0.3 eV (5.1 on average) were 15% off, and 95% had the right sign. So rev-vdW-DF2 missed our pass mark (0.5 eV and 15%). For 3 that burn two precursors' ligands, the mean absolute error was 5.53 eV (8.9% of the mean size) in rev-vdW-DF2, 4.46 (7.1%) in r²SCAN+rVV10, 5.67 (9.1%) in optB88-vdW and 4.88 (7.8%) in RPBE. So rev-vdW-DF2 missed our pass mark (the same).", "Against 15 barriers of small molecules on Ru, Rh, Ir and NiAl, derived from measurements (three are those of functionals that match molecular beams, one of them RPBE), the mean absolute error was 0.41 eV (46% of the mean size) in rev-vdW-DF2, 0.50 (55%) in r²SCAN+rVV10, 0.35 (39%) in optB88-vdW and 0.16 (18%) in RPBE. On average rev-vdW-DF2 put the 7 from the gas 0.56 eV (77%) too low, the 5 splittings on the surface 0.29 eV (31%) too low and the 3 recombinations 0.28 eV (22%) too high. In rev-vdW-DF2, 29 differences between them of over 0.2 eV (0.87 on average) were 58% off, and 86% had the right sign. So rev-vdW-DF2 missed our pass mark (0.2 eV and 25%, with differences under 50% off and 85% right in sign). RPBE met it. Trends between faces are barely tested. No measured case had a halogen, a precursor or a large ligand, or was on Mo or a silicide.", "Against 9 binding energies of H, O and small molecules on Ru, Rh and Ir, derived from measurements, the mean absolute error was 0.33 eV (29% of the mean size) in rev-vdW-DF2, 0.49 (43%) in r²SCAN+rVV10, 0.33 (29%) in optB88-vdW and 0.29 (25%) in RPBE. In rev-vdW-DF2, all of them were too strong. RPBE's error is mostly that of NH₃ and two alkanes, which it binds too weakly or not at all. In rev-vdW-DF2, 7 differences between them of over 0.2 eV (0.61 on average) were 25% off, and 100% had the right sign. So rev-vdW-DF2 missed our pass mark (0.2 eV and 25%, with differences under 50% off and 85% right in sign). Trends between faces are barely tested. No measured case had a halogen, a precursor or a large ligand, or was on Mo or a compound."], "this_network": {"fragments": 82, "steps": {"with a saddle": 98, "with no saddle on their lowest proposed path": 1, "with an estimated top": 2, "dropped, since a fragment of theirs falls apart by itself": 1}, "layers": 9}, "how_steps_are_given": "Each functional's list is the reaction energy and the barrier (electronic, in eV), and log10 of the rate constant per second at 200, 300 and 400 °C. All are for the bare face, and count from reactants that lie apart, so crowding changes them. A rate is the constant times each reactant's coverage, and a landing's is for one site at its dose's pressure. The bonds and the prefactor are rev-vdW-DF2's, and the prefactor goes with the electronic barrier at 300 °C. The lists of fastest steps rank only scissions, chosen transfers and desorption, and not additions or most other reverse steps, which may be faster.", "cycle": {"simulation": "rev-vdW-DF2's at 350 °C", "outcome": "self-limited growth", "its last cycle's balance for each Rh atom, to two figures, without traces but with side reactions, which an endless supply of gas can make huge": "Rh(EtCp)(chd)(g) + 24000 HI(g) → Rh(s) + 0.91 C6H6(g) + 0.11 C2H4(g) + 12000 H2(g) + 12000 I2(g) + 7.3 CH4(g) + 1.8 I(g)", "doubt": "For its gases to leave at 350 °C, the model's crowding has to weaken their binding: I2's by at least 2.4 eV and I's by at least 1.5 eV. On a real face they may stay, or react in another way.", "route": "One closed route along that cycle's net flows, for one unit of Rh. Others run beside it, so its net reaction needn't be the balance. On balance this route takes up no HI.", "net": {"reaction": "Rh(EtCp)(chd)(g) + 35/2 H2(g) → Rh(s) + 13 CH4(g)", "electronic energy, and free energy at 200, 300 and 400 °C with each gas at 1 bar, in eV": {"rev-vdW-DF2": [-13.71, -8.89, -8.41, -7.87], "r²SCAN+rVV10": [-15.4, -10.57, -10.09, -9.55], "optB88-vdW": [-13.72, -8.89, -8.41, -7.87], "RPBE": [-15.45, -10.63, -10.15, -9.61]}, "agreement": "The functionals agree on the sign at 300 °C, where they differ by up to 1.74 eV, or 19% of its mean size.", "by_other_methods": {"about": "Enthalpy at 298 K, partly from measurement. The gases and the solid's free atoms are in each method, in Gaussians, with rev-vdW-DF2's vibrations. The atoms condense by their elements' measured enthalpies of sublimation (CRC Handbook, 2000), and a compound forms from its elements in rev-vdW-DF2. It has no spin–orbit coupling, whose lowering of a heavy atom would put deposition further downhill. No rate or simulation uses it. Against the tabulated enthalpies of 12 reductions of gaseous halides and oxides by H₂, the mean absolute error was 0.46 eV (20% of the mean size) in ωB97M-V, 0.55 (23%) in ωB97M(2) and 0.35 (15%) in CCSD(T). So ωB97M-V missed our pass mark (0.5 eV and 15%). On the 26 reactions by which the slabs' methods were checked, the mean absolute error was 0.72 eV (21% of the mean size) in ωB97M-V, 0.85 (25%) in ωB97M(2) and 0.32 (9.4%) in CCSD(T). On the 3 that burn ligands, the mean absolute error was 1.68 eV (2.7% of the mean size) in ωB97M-V, 1.68 (2.7%) in ωB97M(2) and 0.32 (2.1%) in CCSD(T) (on the 1 that gave a value). No scored case had Rh or Ir.", "enthalpy_at_25_°C_eV": {"CCSD(T)": -12.06, "ωB97M-V": -13.0, "ωB97M(2)": -12.22}}}, "doses": [{"dose": "Rh(EtCp)(chd)", "sum": "Rh(EtCp)(chd)(g) → Rh(s) + 5/3 CCHCHC(C)CHC* + 1/3 CCHCHC* + 17/3 H2(g)", "steps": [{"step": "Rh(EtCp)(chd)(g) → Rh(EtCp)(chd)*", "rev-vdW-DF2": [-1.5, 0.0, 3.7, 3.6, 3.6], "r²SCAN+rVV10": [-1.91, 0.0, 3.7, 3.6, 3.6], "optB88-vdW": [-1.52, 0.0, 3.7, 3.6, 3.6], "RPBE": [0.54, 0.54, -6.9, -5.8, -5.0]}, {"step": "Rh(EtCp)(chd)* → Rh(cyclo[C(CHCH3)CHCHCHCH])(chd)* + H*", "rev-vdW-DF2": [-2.14, 0.36, 10.4, 10.8, 11.2], "r²SCAN+rVV10": [-2.43, 0.32, 10.8, 11.2, 11.5], "optB88-vdW": [-2.07, 0.45, 9.4, 10.1, 10.5], "RPBE": [-0.86, 0.55, 8.3, 9.1, 9.7], "bonds_at_the_saddle": "C–H 1.43 Å", "log10_prefactor": 14.0}, {"step": "Rh(cyclo[C(CHCH3)CHCHCHCH])(chd)* → Rh(chd)* + cyclo[C(CHCH3)CHCHCHCH]*", "rev-vdW-DF2": [-0.38, 6.9, 8.1, 8.9], "r²SCAN+rVV10": [-0.34, 0.6, 6.9, 8.1, 8.9], "optB88-vdW": [-0.37, 0.62, 6.8, 8.0, 8.8], "RPBE": [-1.04, 0.57, 7.3, 8.4, 9.1], "bonds_at_the_saddle": "Rh–C 3.06 Å", "log10_prefactor": 13.4}, {"step": "Rh(chd)* → Rh(cyclo[CH2CHCHCHCHCH])* + H*", "rev-vdW-DF2": [-0.45, 0.58, 6.8, 7.7, 8.3], "r²SCAN+rVV10": [-0.64, 0.51, 7.5, 8.3, 8.8], "optB88-vdW": [-0.33, 0.63, 6.2, 7.2, 7.9], "RPBE": [0.3, 1.04, 1.8, 3.5, 4.8], "bonds_at_the_saddle": "C–H 1.18 Å", "log10_prefactor": 12.7}, {"step": "Rh(cyclo[CH2CHCHCHCHCH])* → Rh* + cyclo[CH2CHCHCHCHCH]*", "note": "Its top is the highest of several saddles.", "rev-vdW-DF2": [-0.04, 0.8, 4.4, 5.8, 6.9], "r²SCAN+rVV10": [-0.05, 0.88, 3.5, 5.1, 6.2], "optB88-vdW": [-0.01, 0.79, 4.4, 5.9, 6.9], "RPBE": [0.1, 0.73, 5.1, 6.4, 7.3], "bonds_at_the_saddle": "Rh–C 2.10 Å", "log10_prefactor": 12.8}, {"step": "cyclo[C(CHCH3)CHCHCHCH]* → cyclo[C(CHCH2)CHCHCHCH]* + H*", "rev-vdW-DF2": [-0.15, 0.6, 7.4, 8.3, 9.0], "r²SCAN+rVV10": [-0.24, 0.57, 7.7, 8.6, 9.2], "optB88-vdW": [-0.04, 0.71, 6.2, 7.4, 8.2], "RPBE": [0.04, 0.75, 5.9, 7.1, 7.9], "bonds_at_the_saddle": "C–H 1.34 Å", "log10_prefactor": 13.6}, {"step": "cyclo[C(CHCH2)CHCHCHCH]* → cyclo[C(CHCH)CHCHCHCH]* + H*", "rev-vdW-DF2": [0.0, 0.54, 8.7, 9.5, 10.0], "r²SCAN+rVV10": [-0.07, 0.51, 9.0, 9.7, 10.2], "optB88-vdW": [0.11, 0.64, 7.6, 8.5, 9.2], "RPBE": [0.12, 0.66, 7.4, 8.4, 9.1], "bonds_at_the_saddle": "C–H 1.61 Å", "log10_prefactor": 14.2}, {"step": "cyclo[C(CHCH)CHCHCHCH]* → cyclo[C(CHC)CHCHCHCH]* + H*", "rev-vdW-DF2": [0.0, 0.55, 8.5, 9.3, 9.9], "r²SCAN+rVV10": [-0.05, 0.56, 8.4, 9.3, 9.9], "optB88-vdW": [0.05, 0.62, 7.8, 8.8, 9.4], "RPBE": [0.02, 0.59, 8.0, 9.0, 9.6], "bonds_at_the_saddle": "C–H 1.59 Å", "log10_prefactor": 14.2}, {"step": "cyclo[C(CHC)CHCHCHCH]* → CHCHCHC(CH)CHC*", "rev-vdW-DF2": [0.55, 1.17, 0.9, 3.0, 4.5], "r²SCAN+rVV10": [0.51, 1.19, 0.7, 2.8, 4.3], "optB88-vdW": [0.66, 1.26, -0.1, 2.2, 3.8], "RPBE": [0.67, 1.26, -0.1, 2.2, 3.8], "bonds_at_the_saddle": "C–C 1.99 Å", "log10_prefactor": 13.3}, {"step": "CHCHCHC(CH)CHC* → CCHCHC(CH)CHC* + H*", "rev-vdW-DF2": [-0.14, 0.44, 9.7, 10.4, 10.8], "r²SCAN+rVV10": [-0.21, 0.41, 10.0, 10.6, 11.0], "optB88-vdW": [-0.07, 0.51, 9.0, 9.8, 10.3], "RPBE": [-0.1, 0.49, 9.2, 9.9, 10.5], "bonds_at_the_saddle": "C–H 1.59 Å", "log10_prefactor": 14.2}, {"step": "cyclo[CH2CHCHCHCHCH]* → C6H6* + H*", "rev-vdW-DF2": [-0.6, 0.34, 10.4, 10.8, 11.2], "r²SCAN+rVV10": [-0.66, 0.33, 10.4, 10.9, 11.2], "optB88-vdW": [-0.53, 0.43, 9.5, 10.1, 10.5], "RPBE": [-0.47, 0.44, 9.3, 10.0, 10.4], "bonds_at_the_saddle": "C–H 1.51 Å", "log10_prefactor": 13.8}, {"step": "CCHCHC(CH)CHC* → CCHCHC(C)CHC* + H*", "rev-vdW-DF2": [-0.15, 0.42, 10.3, 10.9, 11.3], "r²SCAN+rVV10": [-0.17, 0.44, 10.0, 10.7, 11.1], "optB88-vdW": [-0.15, 0.42, 10.2, 10.8, 11.3], "RPBE": [-0.29, 0.3, 11.5, 11.9, 12.2], "bonds_at_the_saddle": "C–H 1.59 Å", "log10_prefactor": 14.6}, {"step": "C6H6* → cyclo[CCHCHCHCHCH]* + H*", "rev-vdW-DF2": [0.63, 1.13, 3.0, 4.9, 6.2], "r²SCAN+rVV10": [0.56, 1.11, 3.2, 5.1, 6.4], "optB88-vdW": [0.72, 1.22, 2.1, 4.1, 5.5], "RPBE": [0.7, 1.21, 2.2, 4.2, 5.6], "bonds_at_the_saddle": "C–H 1.72 Å", "log10_prefactor": 14.8}, {"step": "cyclo[CCHCHCHCHCH]* → cyclo[CCCHCHCHCH]* + H*", "rev-vdW-DF2": [0.38, 1.03, 4.0, 5.8, 7.1], "r²SCAN+rVV10": [0.47, 1.14, 2.8, 4.8, 6.2], "optB88-vdW": [0.28, 0.94, 5.0, 6.6, 7.8], "RPBE": [-0.12, 0.56, 9.0, 9.9, 10.6], "bonds_at_the_saddle": "C–H 1.47 Å", "log10_prefactor": 14.8}, {"step": "cyclo[CCCHCHCHCH]* → CCHCHCHCHC*", "rev-vdW-DF2": [-0.56, 0.77, 5.6, 6.9, 7.9], "r²SCAN+rVV10": [-0.77, 0.78, 5.4, 6.8, 7.8], "optB88-vdW": [-0.36, 0.84, 4.8, 6.3, 7.3], "RPBE": [-0.05, 0.8, 5.2, 6.6, 7.6], "bonds_at_the_saddle": "C–C 1.95 Å", "log10_prefactor": 13.7}, {"step": "CCHCHCHCHC* → CCHCHCCHC* + H*", "rev-vdW-DF2": [0.15, 0.88, 6.1, 7.5, 8.4], "r²SCAN+rVV10": [0.08, 0.96, 5.3, 6.8, 7.8], "optB88-vdW": [0.28, 0.93, 5.6, 7.1, 8.1], "RPBE": [0.29, 0.82, 6.7, 8.0, 8.9], "bonds_at_the_saddle": "C–H 1.54 Å", "log10_prefactor": 15.2}, {"step": "CCHCHCCHC* → CHCCHCHC* + C*", "times": "1/3", "rev-vdW-DF2": [0.24, 1.34, -0.4, 2.0, 3.8], "r²SCAN+rVV10": [0.23, 1.43, -1.3, 1.3, 3.1], "optB88-vdW": [0.16, 1.23, 0.8, 3.0, 4.6], "RPBE": [0.08, 1.16, 1.5, 3.6, 5.1], "bonds_at_the_saddle": "C–C 2.15 Å", "log10_prefactor": 13.8}, {"step": "CHCCHCHC* → CCHCHC* + CH*", "times": "1/3", "rev-vdW-DF2": [-0.42, 0.83, 4.2, 5.6, 6.7], "r²SCAN+rVV10": [0.8, 4.5, 5.9, 6.9], "optB88-vdW": [-0.27, 0.89, 3.6, 5.1, 6.3], "RPBE": [-0.22, 0.88, 3.6, 5.2, 6.3], "bonds_at_the_saddle": "C–C 2.35 Å", "log10_prefactor": 13.0}, {"step": "CH* → C* + H*", "times": "1/3", "rev-vdW-DF2": [0.28, 1.03, 3.5, 5.2, 6.4], "r²SCAN+rVV10": [0.17, 0.98, 3.9, 5.6, 6.8], "optB88-vdW": [0.35, 1.09, 2.8, 4.6, 5.9], "RPBE": [0.37, 1.1, 2.7, 4.5, 5.9], "bonds_at_the_saddle": "C–H 1.61 Å", "log10_prefactor": 14.2}, {"step": "CCHCHCCHC* + C* → CCHCHC(C)CHC*", "times": "2/3", "rev-vdW-DF2": [-0.17, 1.01, 2.2, 4.1, 5.4], "r²SCAN+rVV10": [0.02, 1.21, 0.1, 2.4, 4.0], "optB88-vdW": [-0.27, 0.92, 3.2, 4.9, 6.2], "RPBE": [-0.36, 0.86, 3.8, 5.4, 6.6], "bonds_at_the_saddle": "C–C 2.33 Å", "log10_prefactor": 13.0}, {"step": "2 H* → H2*, with no saddle by assumption", "times": "17/3", "note": "Many starts of H2* fell apart as they relaxed on the learned potential PET-MAD, so the simulation lets it split and rejoin with no saddle, beside any path that has one. DFT didn't test that.", "reaction_energy_eV": {"rev-vdW-DF2": 0.57, "r²SCAN+rVV10": 0.62, "optB88-vdW": 0.53, "RPBE": 0.53}}, {"step": "H2* → H2(g)", "times": "17/3", "rev-vdW-DF2": [0.47, 0.47, 9.4, 10.2, 10.7], "r²SCAN+rVV10": [0.65, 0.65, 7.4, 8.6, 9.3], "optB88-vdW": [0.39, 0.39, 10.3, 10.9, 11.3], "RPBE": [0.22, 0.22, 12.0, 12.3, 12.6], "log10_prefactor": 14.3}, {"step": "Rh* → Rh(s)", "reaction_energy_eV": {"rev-vdW-DF2": -1.55, "r²SCAN+rVV10": -1.62, "optB88-vdW": -1.47, "RPBE": -1.36}}]}, {"dose": "H2", "sum": "5/3 CCHCHC(C)CHC* + 1/3 CCHCHC* + 139/6 H2(g) → 13 CH4(g)", "steps": [{"step": "CCHCHC(C)CHC* → CCHCHCCHC* + C*", "times": "5/3", "rev-vdW-DF2": [0.17, 1.19, 0.7, 2.9, 4.4], "r²SCAN+rVV10": [-0.02, 1.19, 0.7, 2.8, 4.4], "optB88-vdW": [0.27, 1.19, 0.7, 2.9, 4.4], "RPBE": [0.36, 1.22, 0.4, 2.6, 4.1], "bonds_at_the_saddle": "C–C 2.33 Å", "log10_prefactor": 13.3}, {"step": "CCHCHCCHC* → CHCCHCHC* + C*", "times": "5/3", "values": "as above"}, {"step": "CHCCHCHC* → CCHCHC* + CH*", "times": "5/3", "values": "as above"}, {"step": "CCHCHC* → CHCHC* + C*", "times": "2", "rev-vdW-DF2": [0.54, 1.53, -2.7, 0.0, 2.0], "r²SCAN+rVV10": [0.39, 1.54, -2.8, 0.0, 1.9], "optB88-vdW": [0.56, 1.56, -3.1, -0.3, 1.7], "RPBE": [0.59, 1.58, -3.3, -0.4, 1.6], "bonds_at_the_saddle": "C–C 2.08 Å", "log10_prefactor": 13.5}, {"step": "CHCHC* → CHC* + CH*", "times": "2", "rev-vdW-DF2": [-0.07, 1.14, 2.0, 4.1, 5.5], "r²SCAN+rVV10": [-0.16, 1.19, 1.5, 3.6, 5.1], "optB88-vdW": [0.0, 1.17, 1.7, 3.8, 5.2], "RPBE": [-0.01, 1.18, 1.6, 3.7, 5.2], "bonds_at_the_saddle": "C–C 2.00 Å", "log10_prefactor": 14.1}, {"step": "H2(g) → H2*", "times": "139/6", "rev-vdW-DF2": [-0.47, 0.0, 5.8, 5.7, 5.7], "r²SCAN+rVV10": [-0.65, 0.0, 5.8, 5.7, 5.7], "optB88-vdW": [-0.39, 0.0, 5.8, 5.7, 5.7], "RPBE": [-0.22, 0.0, 5.8, 5.7, 5.7]}, {"step": "H2* → 2 H*", "times": "139/6", "rev-vdW-DF2": [-0.57, 0.02, 13.0, 13.1, 13.1], "r²SCAN+rVV10": [-0.62, 0.01, 13.0, 13.1, 13.1], "optB88-vdW": [-0.53, 0.04, 13.0, 13.1, 13.1], "RPBE": [-0.53, 0.03, 13.0, 13.1, 13.1], "bonds_at_the_saddle": "H–H 1.17 Å", "log10_prefactor": 13.3}, {"step": "CHC* + H* → C2H2*", "times": "2", "rev-vdW-DF2": [-0.27, 0.7, 6.0, 7.3, 8.3], "r²SCAN+rVV10": [-0.17, 0.75, 5.4, 6.8, 7.8], "optB88-vdW": [-0.4, 0.7, 6.0, 7.3, 8.3], "RPBE": [-0.39, 0.7, 6.0, 7.3, 8.2], "bonds_at_the_saddle": "C–H 1.61 Å", "log10_prefactor": 13.5}, {"step": "C2H2* → 2 CH*", "times": "2", "rev-vdW-DF2": [-0.46, 0.68, 6.0, 7.1, 8.0], "r²SCAN+rVV10": [-0.57, 0.65, 6.3, 7.4, 8.2], "optB88-vdW": [-0.4, 0.73, 5.4, 6.7, 7.6], "RPBE": [-0.4, 0.72, 5.5, 6.8, 7.7], "bonds_at_the_saddle": "C–C 2.31 Å", "log10_prefactor": 13.1}, {"step": "C* + H* → CH*", "times": "16/3", "rev-vdW-DF2": [-0.28, 0.74, 5.5, 6.9, 7.8], "r²SCAN+rVV10": [-0.17, 0.82, 4.7, 6.2, 7.3], "optB88-vdW": [-0.35, 0.74, 5.5, 6.9, 7.9], "RPBE": [-0.37, 0.73, 5.6, 7.0, 8.0], "bonds_at_the_saddle": "C–H 1.61 Å", "log10_prefactor": 13.4}, {"step": "CH* + H* → CH2*", "times": "13", "rev-vdW-DF2": [0.59, 0.64, 6.3, 7.5, 8.4], "r²SCAN+rVV10": [0.65, 0.69, 5.7, 7.1, 8.0], "optB88-vdW": [0.56, 0.64, 6.3, 7.6, 8.4], "RPBE": [0.55, 0.62, 6.6, 7.8, 8.6], "bonds_at_the_saddle": "C–H 1.44 Å", "log10_prefactor": 13.2}, {"step": "CH2* + H* → CH3*", "times": "13", "rev-vdW-DF2": [0.18, 0.59, 6.7, 7.9, 8.7], "r²SCAN+rVV10": [0.23, 0.64, 6.1, 7.4, 8.3], "optB88-vdW": [0.12, 0.58, 6.8, 7.9, 8.8], "RPBE": [0.14, 0.58, 6.8, 7.9, 8.8], "bonds_at_the_saddle": "C–H 1.58 Å", "log10_prefactor": 13.1}, {"step": "CH3* + H* → CH4*", "times": "13", "rev-vdW-DF2": [0.05, 0.67, 6.7, 8.0, 9.0], "r²SCAN+rVV10": [0.22, 0.79, 5.3, 6.9, 8.1], "optB88-vdW": [-0.15, 0.57, 7.7, 8.9, 9.8], "RPBE": [-0.47, 0.44, 9.0, 10.0, 10.7], "bonds_at_the_saddle": "C–H 1.55 Å", "log10_prefactor": 13.9}, {"step": "CH4* → CH4(g)", "times": "13", "rev-vdW-DF2": [0.14, 0.14, 11.2, 11.3, 11.3], "r²SCAN+rVV10": [0.21, 0.21, 10.6, 10.8, 10.9], "optB88-vdW": [0.19, 0.19, 10.8, 10.9, 11.0], "RPBE": [-0.11, 0.0, 13.0, 13.1, 13.1], "log10_prefactor": 12.6}]}]}, "competing_reactions": {"fastest_steps_of_each_reactant_and_ligand": {"Rh(EtCp)(chd)*": [{"step": "Rh(EtCp)(chd)* → Rh(cyclo[C(CHCH3)CHCHCHCH])(chd)* + H*", "values": "as above"}, {"step": "Rh(EtCp)(chd)* → Rh(chd)* + (EtCp)*", "note": "Its top isn't a converged saddle, but is held where a learned potential's was.", "rev-vdW-DF2": [-2.06, 0.37, 9.2, 9.7, 10.2], "r²SCAN+rVV10": [-2.21, 0.36, 9.2, 9.8, 10.2], "optB88-vdW": [-2.06, 0.36, 9.2, 9.8, 10.2], "RPBE": [-1.63, 0.64, 6.2, 7.3, 8.1], "log10_prefactor": 13.0}, {"step": "Rh(EtCp)(chd)* → Rh(cyclo[CH2CHCHCHCHCH])(EtCp)* + H*", "rev-vdW-DF2": [-2.26, 0.77, 6.1, 7.3, 8.2], "r²SCAN+rVV10": [-2.59, 0.81, 5.6, 6.9, 7.8], "optB88-vdW": [-2.11, 0.76, 6.1, 7.3, 8.2], "RPBE": [-0.92, 7.7, 8.7, 9.3], "bonds_at_the_saddle": "C–H 1.48 Å", "log10_prefactor": 14.0}, {"step": "Rh(EtCp)(chd)* → Rh(EtCp)(chd)(g)", "rev-vdW-DF2": [1.5, 1.5, 1.8, 4.5, 6.4], "r²SCAN+rVV10": [1.91, 1.91, -2.6, 0.9, 3.3], "optB88-vdW": [1.52, 1.52, 1.6, 4.4, 6.3], "RPBE": [-0.54, 0.0, 13.0, 13.1, 13.1], "log10_prefactor": 17.7}], "HI*": [{"step": "HI* → H* + I*", "note": "Its lowest proposed path had no saddle. Any further barrier is the height of a pose on that path over the lowest one.", "rev-vdW-DF2": [-2.03, 0.0, 13.0, 13.1, 13.1], "r²SCAN+rVV10": [-2.27, 0.0, 13.0, 13.1, 13.1], "optB88-vdW": [-1.93, 0.0, 13.0, 13.1, 13.1], "RPBE": [-1.83, 0.0, 13.0, 13.1, 13.1], "log10_prefactor": 13.1}, {"step": "HI* → HI(g)", "rev-vdW-DF2": [0.76, 0.76, 6.8, 8.0, 8.9], "r²SCAN+rVV10": [0.9, 0.9, 5.3, 6.9, 7.9], "optB88-vdW": [0.77, 0.77, 6.7, 8.0, 8.9], "RPBE": [0.15, 0.15, 13.0, 13.1, 13.1], "log10_prefactor": 14.7}], "H2*": [{"step": "H2* → 2 H*", "values": "as above"}, {"step": "H2* → H2(g)", "values": "as above"}], "(EtCp)*": [{"step": "(EtCp)* → cyclo[C(CHCH3)CHCHCHCH]* + H*", "rev-vdW-DF2": [-0.46, 0.34, 10.3, 10.8, 11.2], "r²SCAN+rVV10": [-0.56, 0.31, 10.7, 11.1, 11.4], "optB88-vdW": [-0.39, 0.43, 9.4, 10.1, 10.5], "RPBE": [-0.27, 0.48, 8.9, 9.7, 10.2], "bonds_at_the_saddle": "C–H 1.42 Å", "log10_prefactor": 13.8}], "chd*": [{"step": "chd* → cyclo[CH2CHCHCHCHCH]* + H*", "rev-vdW-DF2": [-0.62, 0.29, 10.2, 10.7, 11.1], "r²SCAN+rVV10": [-0.73, 0.28, 10.3, 10.8, 11.1], "optB88-vdW": [-0.52, 0.32, 9.9, 10.4, 10.8], "RPBE": [-0.45, 0.31, 10.0, 10.5, 10.9], "bonds_at_the_saddle": "C–H 1.14 Å", "log10_prefactor": 13.3}, {"step": "chd* → chd(g)", "rev-vdW-DF2": [2.4, 2.4, -7.2, -2.7, 0.4], "r²SCAN+rVV10": [2.81, 2.81, -11.5, -6.3, -2.7], "optB88-vdW": [2.3, 2.3, -6.1, -1.9, 1.1], "RPBE": [0.7, 0.7, 11.0, 12.2, 13.1], "log10_prefactor": 18.4}]}, "the_precursor_alone": {"about": "One dose and purge of the precursor on the clean face at 400 °C, in rev-vdW-DF2's simulation.", "gases_given_off_less_taken_up_per_nm2": {"H2(g)": 8.4, "Rh(EtCp)(chd)(g)": -1.6, "C6H6(g)": 0.23, "chd(g)": 0.022}, "left_on_each_nm2": {"CCHCHC(C)CHC*": 2.4, "CCHCHC*": 0.47}, "one_of_its_routes": "Rh(EtCp)(chd)(g) → Rh(s) + C6H6(g) + CCHCHC(C)CHC* + 4 H2(g)", "steps": [{"step": "Rh(EtCp)(chd)(g) → Rh(EtCp)(chd)*", "values": "as above"}, {"step": "Rh(EtCp)(chd)* → Rh(cyclo[C(CHCH3)CHCHCHCH])(chd)* + H*", "values": "as above"}, {"step": "Rh(cyclo[C(CHCH3)CHCHCHCH])(chd)* → Rh(chd)* + cyclo[C(CHCH3)CHCHCHCH]*", "values": "as above"}, {"step": "Rh(chd)* → Rh(cyclo[CH2CHCHCHCHCH])* + H*", "values": "as above"}, {"step": "Rh(cyclo[CH2CHCHCHCHCH])* → Rh* + cyclo[CH2CHCHCHCHCH]*", "values": "as above"}, {"step": "cyclo[C(CHCH3)CHCHCHCH]* → cyclo[C(CHCH2)CHCHCHCH]* + H*", "values": "as above"}, {"step": "cyclo[C(CHCH2)CHCHCHCH]* → cyclo[C(CHCH)CHCHCHCH]* + H*", "values": "as above"}, {"step": "cyclo[C(CHCH)CHCHCHCH]* → cyclo[C(CHC)CHCHCHCH]* + H*", "values": "as above"}, {"step": "cyclo[C(CHC)CHCHCHCH]* → CHCHCHC(CH)CHC*", "values": "as above"}, {"step": "CHCHCHC(CH)CHC* → CCHCHC(CH)CHC* + H*", "values": "as above"}, {"step": "cyclo[CH2CHCHCHCHCH]* → C6H6* + H*", "values": "as above"}, {"step": "CCHCHC(CH)CHC* → CCHCHC(C)CHC* + H*", "values": "as above"}, {"step": "C6H6* → C6H6(g)", "rev-vdW-DF2": [2.39, 2.39, -7.8, -3.4, -0.4], "r²SCAN+rVV10": [2.81, 2.81, -12.3, -7.1, -3.5], "optB88-vdW": [2.21, 2.21, -5.9, -1.8, 1.0], "RPBE": [11.1, 12.2, 13.0], "log10_prefactor": 17.6}, {"step": "2 H* → H2*, with no saddle by assumption", "times": "4", "values": "as above"}, {"step": "H2* → H2(g)", "times": "4", "values": "as above"}, {"step": "Rh* → Rh(s)", "values": "as above"}]}, "by_thermodynamics": {"about": "Each reactant's most favourable overall reaction by itself or with the film, whatever its rate, among the calculated solids and this network's gases, by rev-vdW-DF2's free energy at 300 °C.", "Rh(EtCp)(chd)": {"reaction": "Rh(EtCp)(chd)(g) → Rh(s) + 35/4 C(s) + 17/4 CH4(g)", "electronic energy, and free energy at 200, 300 and 400 °C with each gas at 1 bar, in eV": {"rev-vdW-DF2": [-5.1, -7.24, -7.64, -8.02], "r²SCAN+rVV10": [-5.25, -7.4, -7.79, -8.17], "optB88-vdW": [-5.29, -7.44, -7.83, -8.21], "RPBE": [-4.25, -6.39, -6.79, -7.17]}, "agreement": "The functionals agree on the sign at 300 °C, where they differ by up to 1.04 eV, or 14% of its mean size."}, "HI": {"reaction": "1/3 Rh(s) + HI(g) → 1/3 RhI3(s) + 1/2 H2(g)", "electronic energy, and free energy at 200, 300 and 400 °C with each gas at 1 bar, in eV": {"rev-vdW-DF2": [-0.74, -0.26, -0.17, -0.08], "r²SCAN+rVV10": [-0.83, -0.35, -0.25, -0.16], "optB88-vdW": [-0.85, -0.37, -0.28, -0.19], "RPBE": [-0.3, 0.19, 0.28, 0.37]}, "agreement": "The functionals disagree on the sign at 300 °C, where they differ by up to 0.56 eV, or 229% of its mean size."}, "H2": "none"}, "decomposition_in_the_gas": {"method": "Single points in Gaussian bases in our DFT code, on PBE0-D3(BJ) structures, for the single steps that a search with the learned potential OrbMol-v2 found likeliest. Saddles have transition-state theory's rates, and bonds that break without one a ceiling, from rejoining at every collision. The rates are for 10 Pa of the vapour in 100 Pa of N2, and are forward ones alone, so less is lost where the products rejoin. Surfaces, chains and routes of several steps aren't counted, and can be far faster. Against 5 measured rates of silanes' and aluminium alkyls' eliminations at high pressure, the rates were off by a mean factor of 18.1 in ωB97M-V, 19.8 in PBE0-D3(BJ) and 86.0 in r²SCAN-D4. As free-energy barriers, in ωB97M-V, 8 differences between them of over 0.2 eV (0.68 on average) were 29% off, and 100% had the right sign. So ωB97M-V missed our pass mark (tenfold, with differences under 50% off and 85% right in sign). No transition metal's rate was checked, nor the slowing at low pressure. These rates aren't in the simulation.", "Rh(EtCp)(chd)": {"fastest_at_400_°C": "Rh(EtCp)(chd) → Rh(EtCp) + chd", "doubts": ["A cyclic diene can pass its hydrogens to the metal and on to another ligand, or lose them as H2, in several steps, which the total lacks.", "Some of these results are doubtful; see the notes after them."], "log10 of a ceiling on the calculated channels' forward rate per second at 200, 300 and 400 °C": {"ωB97M-V": [-13.1, -7.1, -2.9], "PBE0-D3(BJ)": [-15.3, -8.9, -4.4], "r²SCAN-D4": [-17.5, -10.7, -6.0], "ωB97M(2)": [-20.3, -13.0, -7.9], "CCSD(T)": [-18.8, -11.8, -6.9]}, "notes_on_the_results": {"doubts": ["The fastest channel, Rh(EtCp)(chd) → Rh(EtCp) + chd, needs a change of spin, so its real rate may be lower by many powers of ten.", "ωB97M-V's energy of Rh(EtCp)(chd) → Rh(EtCp) + chd is 52 kJ/mol below CCSD(T)'s 373 (both electronic), so the main value is unsure."]}}, "HI": {"fastest_at_400_°C": "HI → H + I", "log10 of a ceiling on the calculated channels' forward rate per second at 200, 300 and 400 °C": {"ωB97M-V": [-24.1, -18.8, -15.0], "PBE0-D3(BJ)": [-24.3, -18.9, -15.1], "r²SCAN-D4": [-24.6, -19.2, -15.3], "ωB97M(2)": [-24.9, -19.4, -15.6], "CCSD(T)": [-25.1, -19.6, -15.7]}}, "H2": {"fastest_at_400_°C": "H2 → 2 H", "log10 of a ceiling on the calculated channels' forward rate per second at 200, 300 and 400 °C": {"ωB97M-V": [-39.8, -31.6, -25.8], "PBE0-D3(BJ)": [-38.0, -30.1, -24.5], "r²SCAN-D4": [-39.4, -31.3, -25.6], "ωB97M(2)": [-39.8, -31.6, -25.8], "CCSD(T)": [-40.2, -31.9, -26.1]}}}}, "simulated_growth": {"about": "Simulated every 25 °C. Growth is the metal's atoms a nm² in the last cycle, and counts from 0.15. It's unlimited, as in chemical vapour deposition, if it's over 30 or if a dose of the precursor by itself still deposits over a quarter as much after 200 to 1,900 s of it, on the shared steps, which lack any traps or routes that this cycle's add. That deposit may then still be changing, by tenfold or more. What one reactant deposits otherwise is named at about that share, and etching is a net loss of the metal. Such rates assume an endless supply of gas. Self-limited growth needn't be saturated, since the cycle may clear the residues that stop a reactant by itself. A window is where growth is self-limited, the metal's share of the deposit is within 9 at.% of the film's, the precursor doesn't go on depositing with its residues, and no foreign solid is named. One is named only if it's favoured at the end of every dose (in unlimited growth, of the precursor's), among the elements and the incomplete set of compounds, nearly all binary, that were calculated. The face also has to hold over one atom a nm² of each of its foreign elements, even if only in whole ligands, so a solid may be favoured within a window too. Of several, the one that gains most for each of its atoms is named, though another may be more stable. All four functionals put every checked deposition from a halide, a carbonyl or RuO4 too far uphill, by about half of its enthalpy's mean size, so a lack of growth, or etching, may be false even where they agree.", "doubt": "The precursor's carbon has no sink in the model's main runs, so any that stays shuts the face, and limits the growth by assumption. A lack of deposition by the precursor alone, or a window's upper end, is therefore no sign that it's stable. In the other limit, if its carbon can also become graphite with no barrier, which may be too easy, the precursor alone first goes on depositing at 325 °C in rev-vdW-DF2. Only bare C atoms and chains become graphite, so any other fragments can jam the face, and delay that by over 100 K.", "rev-vdW-DF2": {"outcomes": {"50 to 175 °C": "no growth of Rh", "200 to 250 °C": "no growth of Rh, with solid C favoured", "275 °C": "self-limited growth, with solid C favoured", "300 to 650 °C": "self-limited growth"}, "°C": [100, 150, 200, 250, 300, 350, 400], "Rh in a cycle": [0, 0.017, 0.04, 0.046, 2.0, 1.7, 1.6], "Rh from the precursor alone, with no sink for its carbon": [0, 0, 0, 0, 0, 0, 0], "Rh from the precursor alone, if its residues can form solids, and its carbon graphite, with no barrier": [0, 0, 0, 0.007, 0, 3.3, 6.0], "still_changing_in_the_last_cycle": "250 °C", "C left in broken ligands by its first dose": [18, 18, 19, 19, 19, 19, 19], "at_250_°C_where_the_cycles_give_no_growth": {"left_on_each_nm2": {"I*": 4.8, "CCHCHC*": 2.9, "CCHCHC(C)CHC*": 0.72, "CCHCCHC*": 0.2}, "most_limiting_step": "CCHCHC(C)CHC* → CCHCHCCHC* + C*, in the dose and purge of H2. Its barrier on the bare face is 1.19 eV. Made ten times faster both ways, it raises the growth a few cycles later from 0.043 to 0.36, the most of 31 tried that pile up no residue. Over the last 20 of 200 more cycles the mean growth is 0.35 with that haste, and 0.011 without."}}, "r²SCAN+rVV10": {"outcomes": {"50 °C": "no growth of Rh, with solid RhI3 favoured", "75 to 275 °C": "no growth of Rh", "300 to 650 °C": "self-limited growth"}, "°C": [100, 150, 200, 250, 300, 350, 400], "Rh in a cycle": [0, 2.7, 2.5, 2.1], "Rh from the precursor alone, with no sink for its carbon": [0, 0, 0, 0, 0, 0, 0], "Rh from the precursor alone, if its residues can form solids, and its carbon graphite, with no barrier": [0, 0, 0, 0, 0.017, 3.3, 3.7], "still_changing_in_the_last_cycle": "250 °C", "C left in broken ligands by its first dose": [19, 20, 20, 20, 20, 20, 20], "at_275_°C_where_the_cycles_give_no_growth": {"left_on_each_nm2": {"I*": 4.9, "CCHCHC*": 4.4}}}, "optB88-vdW": {"outcomes": {"50 °C": "no growth of Rh, with solid RhI3 favoured", "75 to 175 °C": "no growth of Rh", "200 to 225 °C": "no growth of Rh, with solid C favoured", "250 to 275 °C": "self-limited growth, with solid C favoured", "300 to 650 °C": "self-limited growth"}, "°C": [100, 150, 200, 250, 300, 350, 400], "Rh in a cycle": [0, 0.0093, 0.026, 0.33, 2.0, 1.7, 1.5], "Rh from the precursor alone, with no sink for its carbon": [0, 0, 0, 0, 0, 0, 0], "Rh from the precursor alone, if its residues can form solids, and its carbon graphite, with no barrier": [0, 0, 0, 0, 0, 3.4, 5.8], "C left in broken ligands by its first dose": [18, 18, 18, 18, 18, 18, 18], "at_225_°C_where_the_cycles_give_no_growth": {"left_on_each_nm2": {"I*": 5.0, "CCHCHC(C)CHC*": 2.4, "CCHCHC*": 0.16, "CCHCCHC*": 0.062}, "most_limiting_step": "Rh(EtCp)(chd)* → Rh(cyclo[C(CHCH3)CHCHCHCH])(chd)* + H*, in the dose and purge of Rh(EtCp)(chd). Its barrier on the bare face is 0.45 eV. Made ten times faster both ways, it raises the growth a few cycles later from 0.036 to 0.096, the most of 29 tried that pile up no residue. Over the last 20 of 200 more cycles the mean growth is 0.085 with that haste, and 0.035 without."}}, "RPBE": {"outcomes": {"50 to 650 °C": "no growth of Rh"}, "°C": [100, 150, 200, 250, 300, 350, 400], "Rh in a cycle": [0, 0, 0, 0, 0, 0, 0], "Rh from the precursor alone, with no sink for its carbon": [0, 0, 0, 0, 0, 0, 0], "Rh from the precursor alone, if its residues can form solids, and its carbon graphite, with no barrier": [0, 0, 0, 0, 0, 0, 0], "C left in broken ligands by its first dose": [0, 0, 0, 0, 0, 0, 0], "at_400_°C_where_the_cycles_give_no_growth": {"left_on_each_nm2": {"I*": 1.8}}}, "rev-vdW-DF2, if every adsorbate crowds every other": {"50 to 225 °C": "no growth of Rh", "250 to 275 °C": "no growth of Rh, with solid C favoured", "300 °C": "self-limited growth, with solid C favoured", "325 to 650 °C": "self-limited growth"}, "rev-vdW-DF2, if a metal atom can join or leave the film with one halogen, as at a kink": {"50 to 175 °C": "no growth of Rh", "200 to 250 °C": "no growth of Rh, with solid C favoured", "275 °C": "self-limited growth, with solid C favoured", "300 to 650 °C": "self-limited growth"}}, "one_simulated_cycle": {"about": "Cycle 3 of rev-vdW-DF2's simulation at 350 °C, on each nm². Only the largest amounts are given.", "doses": [{"dose": "Rh(EtCp)(chd)", "gases_given_off_less_taken_up": {"H2(g)": 8.8, "Rh(EtCp)(chd)(g)": -1.7, "C6H6(g)": 0.6, "chd(g)": 0.016}, "left_after_its_purge": {"I*": 4.3, "CCHCHC(C)CHC*": 2.5, "CCHCHC*": 0.38}}, {"dose": "HI", "gases_given_off_less_taken_up": {"HI(g)": -41000, "H2(g)": 21000, "I2(g)": 21000, "I(g)": 3.1}, "left_after_its_purge": {"I*": 6.6, "CCHCHC(C)CHC*": 2.3, "CCHCHC*": 0.59}}, {"dose": "H2", "gases_given_off_less_taken_up": {"H2(g)": -26, "CH4(g)": 13, "HI(g)": 2.4, "C6H6(g)": 0.96, "C2H4(g)": 0.18, "cyclo[C(CHCH3)CHCHCHCH](g)": 0.0059}, "left_after_its_purge": {"I*": 4.3}}]}, "simulated_window_up_to_400_°C": {"rev-vdW-DF2": "300 to 400 °C", "r²SCAN+rVV10": "300 to 400 °C", "optB88-vdW": "300 to 400 °C", "RPBE": "none", "agreement": "The functionals disagree on whether there is one.", "rev-vdW-DF2, if every adsorbate crowds every other": "325 to 400 °C", "rev-vdW-DF2, if a metal atom can join or leave the film with one halogen, as at a kink": "300 to 400 °C", "what the precursor's own deposition leaves of each window if its carbon can also become graphite with no barrier": {"rev-vdW-DF2": "300 °C", "r²SCAN+rVV10": "300 to 325 °C", "optB88-vdW": "300 °C"}, "caveat": "Within rev-vdW-DF2's window, a long dose of the precursor by itself favours solid C. It might go on decomposing on that solid, which the model can't show, so a real window may end far lower.", "solids_within_a_cycle": "At 350 °C rev-vdW-DF2 favours solid C after Rh(EtCp)(chd), by 0.81 eV an atom; and C after HI, by 0.71 eV an atom. The model keeps such atoms on top, for another dose to remove, so a real film may be less pure, or that solid.", "self-limited growth, without the window's other conditions": {"rev-vdW-DF2": "275 to 400 °C", "r²SCAN+rVV10": "300 to 400 °C", "optB88-vdW": "250 to 400 °C", "RPBE": "none"}}}